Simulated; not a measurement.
{"formula": "Sc3Ni5Ga6", "space_group": "Pmmn", "property": "relaxed structure and formation energy", "method": {"name": "r²SCAN", "program": "dft", "known_error": "On alloys and other crystals with few anions or none in our tests, it missed measured formation enthalpies by 0.05 eV per atom and volumes by 1.5% on average. Its competing phases and elements may have used any of our builds. Put on one zero, their energies agreed within 0.13 meV per atom in nine of ten, but about one magnetic run in fifty ended in another state."}, "notes": ["A learned potential took the relaxation's first steps, and DFT finished it. No distortion of lower symmetry was looked for, except any that an order of spins or orbitals brings, so the crystal may be unstable against one.", "The hull is built from a list of measured and predicted phases of these elements, in the same method. Most of those were relaxed by a learned potential and then loosely by DFT, which in a few left the potential's cell as it was.", "In our tests the cohesive energies of 22 transition metals missed by 0.4 eV per atom on average, and a compound carries its elements' errors in proportion.", "The states at the Fermi level are averaged over about 0.1 eV.", "A label such as Sc1 counts that element's sites, in the structure's order.", "The formation energy is relative to hcp Sc (ferromagnetic in r²SCAN, unlike the real metal; the moments lower that metal by about 40 meV per Sc atom), ferromagnetic fcc Ni and α-Ga.", "Our list of phases has no other structure of this formula, so none was compared."], "values": {"formation_energy_eV_per_atom": -0.599, "energy_above_hull_meV_per_atom": 30, "cohesive_energy_eV_per_atom": 4.34, "band_gap_eV": 0.0, "states_at_fermi_level_per_eV_per_atom": 0.55, "unenhanced_sommerfeld_coefficient_mJ_per_K2_per_mol_of_atoms": 1.29, "density_g_per_cm3": 6.9, "volume_Å3_per_atom": 14.56, "magnetic_order": "none", "dimensions_of_bonding": 3, "is_polar": false, "nearest_neighbours_Å": {"Ni–Ga": 2.39, "Ni–Ni": 2.47, "Sc–Ni": 2.75, "Sc–Ga": 2.77}, "neighbours": {"Sc1": "6 Ni (2 at 2.75 and 4 at 2.88 Å), 8 Ga (2 at 3.08, 4 at 3.15 and 2 at 3.38 Å) and 2 Sc at 3.45 Å", "Sc2": "8 Ga at 2.77 to 2.99 Å, 8 Ni at 2.79 to 3.42 Å and 1 Sc at 3.45 Å", "Ni1": "2 Ni at 2.47 Å, 6 Ga (2 at 2.49, 2 at 2.51 and 2 at 2.57 Å) and 4 Sc at 3.14 Å", "Ni2": "5 Ga (2 at 2.42, 2 at 2.44 and 1 at 2.50 Å), 2 Ni at 2.47 and 2.64 Å and 3 Sc (1 at 2.75 and 2 at 2.92 Å)", "Ni3": "5 Ga at 2.39 to 2.50 Å and 4 Sc (2 at 2.79 and 2 at 2.88 Å)", "Ga1": "6 Ni (4 at 2.44 and 2 at 2.57 Å), 3 Ga (2 at 2.62 and 1 at 3.10 Å) and 2 Sc at 2.77 Å", "Ga2": "4 Ni (2 at 2.39 and 2 at 2.49 Å), 5 Ga (4 at 2.71 and 1 at 3.10 Å) and 2 Sc at 2.97 Å", "Ga3": "4 Ni (2 at 2.43, 1 at 2.50 and 1 at 2.51 Å), 4 Ga (2 at 2.71 and 2 at 3.00 Å) and 4 Sc (1 at 2.85, 2 at 2.87 and 1 at 3.08 Å) [distorted cuboctahedron]", "Ga4": "4 Ni (1 at 2.40, 2 at 2.42 and 1 at 2.50 Å), 1 Ga at 2.62 Å and 5 Sc (2 at 2.81, 1 at 2.99 and 2 at 3.15 Å) [2 more Ga at 3.05 Å]"}, "lowest_mixture_of_other_formulas": [{"formula": "ScNiGa2", "space_group": "Cmcm", "share_of_atoms": 0.571, "formation_energy_eV_per_atom": -0.686, "structure_is_from": "the Materials Project"}, {"formula": "ScNi3Ga2", "space_group": "P6_3/mmc", "share_of_atoms": 0.429, "formation_energy_eV_per_atom": -0.555, "structure_is_from": "OQMD"}], "energy_above_that_mixture_meV_per_atom": 30}, "structure": {"origin_choice": 2, "cell": {"a": 3.994, "b": 11.719, "c": 8.709}, "sites": [["Sc", "2a", 0.25, 0.25, 0.2354], ["Sc", "4e", 0.25, 0.5441, 0.252], ["Ni", "2a", 0.25, 0.25, 0.7192], ["Ni", "4e", 0.25, 0.1373, 0.9587], ["Ni", "4e", 0.25, 0.5999, 0.6378], ["Ga", "2b", 0.25, 0.75, 0.0953], ["Ga", "2b", 0.25, 0.75, 0.4517], ["Ga", "4e", 0.25, 0.0945, 0.5207], ["Ga", "4e", 0.25, 0.5729, 0.9111]], "relaxed_in": "r²SCAN", "before_relaxation": {"source": "a calculated one from the Alexandria database", "space_group": "Pmmn", "origin_choice": 2, "cell": {"a": 4.043, "b": 11.874, "c": 8.749}, "sites": [["Sc", "2a", 0.25, 0.25, 0.2342], ["Sc", "4e", 0.25, 0.5442, 0.2512], ["Ni", "2a", 0.25, 0.25, 0.7183], ["Ni", "4e", 0.25, 0.1366, 0.9583], ["Ni", "4e", 0.25, 0.6, 0.6379], ["Ga", "2b", 0.25, 0.75, 0.0949], ["Ga", "2b", 0.25, 0.75, 0.451], ["Ga", "4e", 0.25, 0.0944, 0.5212], ["Ga", "4e", 0.25, 0.5724, 0.911]]}}, "notes_on_the_results": {"notes": ["No lower state came from starting with parallel or opposed spins."]}, "run_times": {"relaxation_and_ground_state": ["The learned potential PET-OMat, first guess at the structure, which DFT may not use (28 atoms): 12 s on 4 vCPUs (Intel Xeon).", "r²SCAN single point (28 atoms, 24 k-points, spin-polarised): 75 s on 4 vCPUs (Intel Xeon).", "r²SCAN single point, 12 runs: from 17 s (28 atoms, 84 k-points, light settings) to 94 s (56 atoms, 40 k-points, spin-polarised, light settings) on 16 vCPUs (Intel Xeon), summing to 8.8 min.", "r²SCAN relaxation, 2 runs (28 atoms): 64 s (120 k-points, 7 steps) and 70 s (216 k-points, 6 steps) on 16 vCPUs (Intel Xeon).", "r²SCAN single point with band energies (28 atoms, 120 k-points, bands at 126 k-points): 2.1 min on 16 vCPUs (AMD EPYC).", "Together these used 3.6 vCPU-hours."]}}